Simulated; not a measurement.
{"formula": "Hf3O3N2", "space_group": "Cm", "property": "point defect", "of": {"defect": "interstitial N"}, "method": {"name": "HSE06 supercell at one k-point, with the atoms held where r²SCAN left them after a search in PBEsol, and corrected for its size", "program": "VASP 6.6.1, with our DFT code for the band gap and the permittivities, and pydefect 0.10.1 for the correction"}, "notes": ["Charges from +5 to −3 were calculated, in a supercell of 80 atoms whose images lie 10.6 Å apart. There, at one mean-value k-point, away from Γ, VASP relaxed 44 defect structures with PBEsol, and then, with r²SCAN, the best at each charge that the defect held. A relaxation stops, often at its first step in the second functional, once it is predicted to gain under 4 meV more in the first or 8 meV in the second, and that gain is counted. One that runs out of steps may have up to 50 meV left. The size correction (after Kumagai and Oba) uses a static permittivity of 13 to 22 by axis.", "Each charge's spin was chosen at a k-point that splits degenerate levels, and in PBEsol unless another came close there, so a higher one may be the true one. Only its likeliest places were calculated, so a lower one may have been missed. Only the nearest neighbours are listed, so longer bonds may be left out.", "The remaining notes are on the crystal's structure and ground state.", "The gap in r²SCAN is typically 20 to 30% too narrow, by our tests."], "caution": "Some of these results are doubtful; see the notes after them.", "values": {"host_band_gap_eV": 4.55, "stable_charges": [5, 3, 1, 0, -1, -3], "transition_levels": [{"charges": "+5/+3", "above_valence_band_eV": 0.91, "below_conduction_band_eV": 3.63}, {"charges": "+3/+1", "above_valence_band_eV": 1.26, "below_conduction_band_eV": 3.29}, {"charges": "+1/0", "above_valence_band_eV": 1.61, "below_conduction_band_eV": 2.93}, {"charges": "0/-1", "above_valence_band_eV": 2.97, "below_conduction_band_eV": 1.57}, {"charges": "-1/-3", "above_valence_band_eV": 2.98, "below_conduction_band_eV": 1.56}]}, "structure": {"cell": {"a": 10.568, "b": 3.988, "c": 10.609, "beta": 90.64}, "sites": [["Hf", "2a", 0, 0, 0], ["Hf", "2a", 0.0063, 0, 0.3844], ["Hf", "2a", 0.055, 0, 0.6908], ["Hf", "2a", 0.6798, 0, 0.1912], ["Hf", "2a", 0.7188, 0, 0.4992], ["Hf", "2a", 0.7263, 0, 0.8844], ["O", "2a", 0.1095, 0, 0.1823], ["O", "2a", 0.5532, 0, 0.0202], ["O", "2a", 0.6149, 0, 0.6883], ["O", "2a", 0.8179, 0, 0.3276], ["O", "2a", 0.9054, 0, 0.8198], ["O", "2a", 0.9073, 0, 0.5551], ["N", "2a", 0.1588, 0, 0.8652], ["N", "2a", 0.1623, 0, 0.5205], ["N", "2a", 0.5637, 0, 0.3606], ["N", "2a", 0.8168, 0, 0.0552]], "relaxed_in": "r²SCAN", "starting_structure": "a calculated one from the Alexandria database"}, "ground_state": {"method": "r²SCAN", "program": "our DFT code", "energy_above_hull_meV_per_atom": 58, "magnetic_order": "none"}, "notes_on_the_results": {"notes": ["VASP then ran HSE06 on nine of the defect's structures and on the perfect cell, with the atoms held. Those are the states that were stable in r²SCAN or might become so, and the hybrid hasn't tested any other charge. The valence-band top is the perfect cell's highest level, moved by r²SCAN's step from its k-point to the true top, and the gap of 4.5 eV is HSE06's by our DFT code. These values leave out spin–orbit coupling, which narrows the ground state's gap by 0.02 eV.", "As the Fermi level rises through the gap, the defect's charge goes from +5 to +3, then +1, then 0, then −1, then −3. (+5/+3) lies 0.91 eV above the valence-band top and 3.63 eV below the conduction-band bottom. It takes more than one electron at once (negative U), and there the charge +4 lies 0.15 eV higher. (+3/+1) lies 1.26 eV above the valence-band top and 3.29 eV below the conduction-band bottom. It takes more than one electron at once (negative U), and there the charge +2 lies 0.30 eV higher. (+1/0) lies 1.61 eV above the valence-band top and 2.93 eV below the conduction-band bottom. (0/−1) lies 2.97 eV above the valence-band top and 1.57 eV below the conduction-band bottom. (−1/−3) lies 2.98 eV above the valence-band top and 1.56 eV below the conduction-band bottom. It takes more than one electron at once (negative U), and there the charge −2 lies 1.07 eV higher.", "Counting from the valence-band top, the study from r²SCAN's energies, in the same gap, has (+5/+3) at 0.86 eV; (+3/+1) at 1.16 eV; (+1/0) at 1.49 eV; (0/−3) at 2.84 eV.", "At a charge of −3, it has 2 Hf at 1.97 Å. At a charge of −1, it has 1 N at 1.42 Å. At a charge of 0, with one unpaired electron and 75% of the atoms' spin on two N, it has 1 N at 1.39 Å, and one N atom has moved 0.7 Å away from it. At a charge of +1, it has 1 N at 1.27 Å. At a charge of +3, it has 2 N at 1.31 Å, and 2 N atoms have moved 0.8 to 0.9 Å towards it.", "At a charge of +5, HSE06 leaves a force of 1.4 eV/Å, net of any in the perfect cell, on an atom, so that state might gain up to some tenths of an eV by relaxing.", "At a charge of +5 the correction for the cell's size is 3.2 eV. It takes the charge as a point, and hasn't been tested here at so high a charge, so what rests on that state is less sure than usual.", "HSE06 often makes so wide a gap too narrow, by a few tenths of an eV or, in the widest, by over 2 eV, so levels may lie further from one edge or both than is given, and one just inside the true gap may be missed.", "The remaining notes are on the crystal's structure and ground state.", "The crystal lies 58 meV per atom above another structure of this formula, one from our own calculations in space group Cmc2_1."], "on_the_method": {"known_error": "This sort of defect wasn't checked systematically, but donors' levels deeper than 0.1 eV were 0.3 eV from measured ones on average, and anion vacancies' 0.5 eV."}}, "run_times": {"this_property": ["Our DFT code, r²SCAN single point (16 atoms, 48 k-points): 26 s on 4 vCPUs (Intel Xeon).", "Our DFT code, HSE06 single point with band energies (16 atoms, 24 k-points, bands at 5 k-points): 3.0 min on 16 vCPUs (Intel Xeon).", "Our DFT code, r²SCAN single point with band energies (16 atoms, 96 k-points, bands at 4 k-points): 47 s on 4 vCPUs (Intel Xeon).", "Our DFT code, r²SCAN DFPT Γ-point phonons, permittivity and Born charges with their ground state (16 atoms, 48 k-points, further k-points of its own for the field's response): 94 s on 16 vCPUs (Intel Xeon).", "pydefect, finite-size charge corrections, 62 runs: 1 to 4 s each on 4 vCPUs, summing to 2.4 min.", "Its runs, timed or not, include those on the perfect crystal, and the semilocal search for the defect's structures."]}}